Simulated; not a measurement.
{"formula": "Eu3Au", "space_group": "Pnma", "property": "relaxed structure and formation energy", "method": {"name": "r²SCAN", "program": "our DFT code", "known_error": "On alloys and other crystals with few anions or none in our tests, it missed measured formation enthalpies by 0.05 eV per atom and volumes by 1.5% on average. Its competing phases and elements may have used any of our builds. Put on one zero, their energies agreed within 0.13 meV per atom in nine of ten, but about one magnetic run in fifty ended in another state."}, "notes": ["A learned potential took the relaxation's first steps, and DFT finished it. No distortion of lower symmetry was looked for, except any that an order of spins or orbitals brings, so the crystal may be unstable against one.", "The values with spin–orbit coupling rest on a further run, with no atom moved and the spins started along c. All the others leave it out. In our tests on six compounds, our DFT code and VASP differed by 0.01 eV per atom on average in the coupling's effect on the formation energy.", "The hull is built from a list of measured and predicted phases of these elements, in the same method. Most of those were relaxed by a learned potential and then loosely by DFT, which in a few left the potential's cell as it was.", "In our tests the cohesive energies of 22 transition metals missed by 0.4 eV per atom on average, and a compound carries its elements' errors in proportion.", "The states at the Fermi level are averaged over about 0.1 eV.", "A label such as Eu1 counts that element's sites, in the structure's order.", "The formation energy is relative to distorted bcc Eu (antiferromagnetic in r²SCAN) and fcc Au.", "r²SCAN puts Eu's filled 4f levels too high, which narrows the gap of a compound of divalent Eu or closes it, and its volume can be 5% too small.", "r²SCAN can choose the wrong magnetic order in a metal."], "structure": {"cell": {"a": 7.786, "b": 10.22, "c": 6.909}, "sites": [["Eu", "4c", 0.0261, 0.25, 0.1402], ["Eu", "8d", 0.1755, 0.06, 0.6662], ["Au", "4c", 0.3796, 0.25, 0.9391]], "relaxed_in": "r²SCAN", "before_relaxation": {"source": "a calculated one from the Materials Project", "space_group": "Pnma", "cell": {"a": 7.83, "b": 10.221, "c": 6.948}, "sites": [["Eu", "4c", 0.0264, 0.25, 0.1399], ["Eu", "8d", 0.1757, 0.06, 0.6666], ["Au", "4c", 0.379, 0.25, 0.9402]]}}, "values": {"formation_energy_eV_per_atom": -0.49, "energy_above_hull_meV_per_atom": 0, "cohesive_energy_eV_per_atom": 2.98, "band_gap_eV": 0.0, "states_at_fermi_level_per_eV_per_atom": 1.05, "unenhanced_sommerfeld_coefficient_mJ_per_K2_per_mol_of_atoms": 2.48, "density_g_per_cm3": 7.89, "volume_Å3_per_atom": 34.36, "magnetic_order": "ferromagnetic", "kind_of_order_is_decided_in_this_method": true, "net_moment_μB_per_formula_unit": 22.77, "formation_energy_with_spin_orbit_eV_per_atom": -0.504, "band_gap_with_spin_orbit_eV": 0.0, "states_at_fermi_level_with_spin_orbit_per_eV_per_atom": 1.13, "dimensions_of_bonding": 3, "is_polar": false, "nearest_neighbours_Å": {"Eu–Au": 3.08}, "neighbours": {"Eu1": "2 Au at 3.08 and 3.12 Å (138° apart) and 8 Eu at 3.78 to 3.98 Å", "Eu2": "3 Au (1 at 3.10, 1 at 3.14 and 1 at 3.56 Å, the nearest two 97° apart) and 10 Eu at 3.77 to 4.06 Å", "Au": "8 Eu (6 at 3.08 to 3.14 and 2 at 3.56 Å)"}, "lowest_mixture_of_other_formulas": [{"formula": "Eu5Au2", "space_group": "C2/c", "share_of_atoms": 0.875, "formation_energy_eV_per_atom": -0.553, "structure_is_by_analogy": true}, {"formula": "Eu", "share_of_atoms": 0.125}], "energy_above_that_mixture_meV_per_atom": -6}, "notes_on_the_results": {"notes": ["Learned potentials relaxed some other structures of this formula and put them higher, and DFT didn't calculate them. The nearest is in space group P6_3/mmc, and is estimated to lie about 165 meV per atom higher.", "The relaxed crystal is itself among the listed phases, one from the Materials Project, and the Materials Project or the COD lists a sample in its space group."]}, "run_times": {"relaxation_and_ground_state": ["Our DFT code, r²SCAN single point (16 atoms, 24 k-points, spin-polarised): 47 s on 4 vCPUs (AMD EPYC).", "Our DFT code, r²SCAN single point, 13 runs (spin-polarised): from 24 s (16 atoms, 90 k-points, light settings) to 1.8 min (16 atoms, 160 k-points) on 16 vCPUs (AMD EPYC), summing to 10 min.", "Our DFT code, r²SCAN relaxation, 2 runs (16 atoms, 72 k-points, spin-polarised, 5 steps): 53 to 89 s each on 16 vCPUs (AMD EPYC).", "Our DFT code, r²SCAN single point with band energies (16 atoms, 180 k-points, bands at 111 k-points, spin-polarised): 91 s on 16 vCPUs (AMD EPYC).", "Our DFT code, r²SCAN single point with density of states (16 atoms, 54 k-points, 432-point k-mesh for the density of states, spin-polarised): 46 s on 16 vCPUs (AMD EPYC).", "Our DFT code, r²SCAN+SOC single point with density of states (16 atoms, 54 k-points, 432-point k-mesh for the density of states): 3.3 min on 16 vCPUs (AMD EPYC).", "Together these used 4.9 vCPU-hours."]}}